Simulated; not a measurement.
{"formula": "RbAu3Se2", "space_group": "P-3m1", "property": "lattice thermal conductivity", "of": {"temperature_K": 300}, "method": {"name": "the phonons' Boltzmann equation with three-phonon, four-phonon and isotope scattering, and wave-like tunnelling between branches, on forces from r²SCAN+rVV10", "program": "The DFT code, phono3py 4.13 and FourPhonon 1.3, with our own scripts for the force constants", "known_error": "In our tests near 300 K, some in PBEsol, crystals that were too anharmonic for this method or had imaginary modes came out at 0.3 to 4 times the measured value."}, "notes": ["Wavevectors q are in the reciprocal axes of the conventional cell.", "The values leave out spin–orbit coupling.", "The remaining notes are on the crystal's structure and ground state.", "The gap in r²SCAN+rVV10 is typically 20 to 30% too narrow, by our tests.", "With spin–orbit coupling a gap in r²SCAN+rVV10 is usually too narrow, so it needn't be nearer the real one than the gap without."], "caution": "Some of these results are doubtful; see the notes after them.", "values": {"conductivity_W_per_m_K": null}, "structure": {"cell": {"a": 6.076, "c": 5.223}, "sites": [["Rb", "1a", 0, 0, 0], ["Au", "3f", 0.5, 0, 0.5], ["Se", "2d", "1/3", "2/3", 0.1691]], "relaxed_in": "r²SCAN+rVV10", "starting_structure": "a measured one from the Crystallography Open Database"}, "ground_state": {"method": "r²SCAN+rVV10", "program": "dft", "energy_above_hull_meV_per_atom": 24, "magnetic_order": "none"}, "notes_on_the_results": {"notes": ["The conductivity isn't settled, since at 300 K the calculated widths of its phonons are on average 8.2% of their frequencies, and we trust this perturbation theory only up to 8%. Without four-phonon scattering, whose calculated rates are unsure once they are so high, the mean width would be 5.1%. The fitted force constants give no imaginary phonon.", "The solution itself came to 0.36 W/(m K), as a mean over directions. That and the figures below may be far off, and count as no values. In our tests, crystals that were too anharmonic mostly came out at 0.4 to 0.9 times their measured conductivities, but CuI at 4 times. The force constants were fitted to the forces in 124 randomly displaced supercells, with Born charges found by perturbation theory with r²SCAN.", "By direction, the solution came to 0.38 W/(m K) in the plane of a and b, and 0.32 along c.", "The heat capacity is 1.45 MJ/(m³ K). In displacements as large as classical thermal motion's, the cubic forces are 25% of the harmonic ones. The strongest bonds set that figure, which says little of a loosely held atom. Over all the modes, most of which carry little heat, the phonons' widths are on average 8.2% of their frequencies, and would be 5.1% without four-phonon scattering. Four-phonon collisions make 22% of the scattering of those that carry the heat.", "Half of the heat is carried by phonons below 20 cm⁻¹, and nine tenths below 166, in a spectrum that reaches 250 and whose widest gap runs from 78 to 156. Half is carried by free paths of over 5.1 nm, in modes that hold 1.4% of the heat capacity. Half is carried by phonons that are faster than 1.1 km/s, and half by those that live longer than 4.2 ps. These medians follow whichever modes still carry the heat, so more scattering can raise them.", "By frequency, in steps of 20 cm⁻¹ from zero, the shares of the heat are 49, 28, 8, 3, 0, 0, 0, 0, 4 and 4%, with 3% above 200. By branch, counted from the lowest at each wavevector, the first 6 carry 23, 29, 25, 1, 1 and 1%, and the other 12 together 22%.", "These are the 8 modes with the largest shares of the heat on this mesh of 2,197 wavevectors, each with its number of equivalent wavevectors, its frequency, speed and lifetime, and their joint share: branch 2 at q = (1/13, 0, 0), ×6, 6 cm⁻¹, 1.5 km/s, 46 ps, 4.4%; branch 3 at q = (0, 0, 1/13), ×2, 8 cm⁻¹, 1.6 km/s, 71 ps, 3.1%; branch 3 at q = (1/13, 0, 0), ×6, 10 cm⁻¹, 2.1 km/s, 15 ps, 2.9%; branch 3 at q = (1/13, 0, 1/13), ×6, 13 cm⁻¹, 1.8 km/s, 18 ps, 2.4%; branch 1 at q = (1/13, 0, 0), ×6, 5 cm⁻¹, 1.2 km/s, 26 ps, 1.7%; branch 2 at q = (0, 1/13, 1/13), ×6, 6 cm⁻¹, 0.95 km/s, 37 ps, 1.3%; branch 3 at q = (0, 1/13, 1/13), ×6, 15 cm⁻¹, 2.1 km/s, 7.7 ps, 1.3%; branch 1 at q = (1/13, 0, 1/13), ×6, 5 cm⁻¹, 1.2 km/s, 23 ps, 1.3%. The modes nearest Γ also stand for the longer waves that the mesh misses, so their shares, and those of the lowest frequencies, depend on the mesh. The four-phonon rates are sampled at random, so the lifetime and share of a mode that is scattered mostly that way can be far off.", "It would be 27% higher without four-phonon scattering, 1% higher with one isotope of each element, and 1% lower by relaxation times, which treat every collision as resisting the flow. Tunnelling between modes gives 24% of it, or 0.09 W/(m K), which is left out of the shares of the heat above. Our own correction for the longest sound waves, which phono3py's mesh samples poorly, gives 7% of the conductivity. In grains of 100 nm, whose walls scatter every phonon, it is 0.33 W/(m K), or 92% as much. That includes 0.09 W/(m K) of tunnelling, which was calculated again with the walls' scattering added to the modes' widths. Of the heat in those grains, tunnelling aside, half is carried below 22 cm⁻¹ and nine tenths below 171, and the lowest three branches carry 73%. With tunnelling, the conductivity within such a grain is 0.36 W/(m K) along a, 0.36 along b and 0.27 along c. Tunnelling isn't calculated again for the mean values without four-phonon scattering and with one isotope of each element, but is held at 0.09 W/(m K).", "By the fitted force constants, the lowest optical mode at Γ is 41 cm⁻¹, moving the atoms mostly perpendicular to c, with 100% of its kinetic energy on Au; and the lowest mode of the waves that double the cell, at L, is 24 cm⁻¹, moving the atoms mostly perpendicular to c, with 69% of its kinetic energy on Au, 20% on Se and 11% on Rb. Under 40 cm⁻¹ the fit can be off by tens of cm⁻¹, and can hide a weak instability. A mode can be low because its atoms are heavy, so these shares needn't show which atom is held most loosely.", "At 300 K its phonons are strongly damped. Heat then also shifts their frequencies, which is left out, and can change the value by a third or more.", "A separate calculation of its harmonic spectrum, by frozen waves, found no imaginary mode at its own wavevectors."]}, "run_times": {"this_property": ["Drawing of randomly displaced supercells: 1 s on 4 vCPUs (AMD EPYC).", "r²SCAN+rVV10 single point, 76 runs: from 7 s (24 atoms, 12 k-points) to 17 s (30 atoms, 12 k-points) on 16 vCPUs (AMD EPYC), summing to 15 min.", "r²SCAN+rVV10 single point, 52 runs: from 13 s (18 atoms, 9 k-points) to 48 s (30 atoms, 6 k-points) on 4 vCPUs (AMD EPYC), summing to 20 min.", "r²SCAN DFPT permittivity and Born charges with their ground state (6 atoms, 5×5×5 k-mesh, 252-point k-mesh for the density and further k-points of its own for the field's response): 32 s on 16 vCPUs (AMD EPYC).", "phono3py and FourPhonon, phonon Boltzmann transport with three-phonon scattering and randomly sampled four-phonon processes, after a fit of force constants to given forces (6 atoms, 2,197 three-phonon q-points): 2.3 min on 16 vCPUs (AMD EPYC).", "Together these used 6.2 vCPU-hours."]}}